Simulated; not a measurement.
{"formula": "Fe3CoP4", "space_group": "Pm", "property": "magnetic ground state among collinear orders", "method": {"name": "r²SCAN", "program": "dft", "known_error": "On metals of V to Ni other than oxides and halides in our tests, it told rightly whether a magnet has a net moment or is an antiferromagnet in 82 of 96, made strong magnets' net moments 14% too large on average, and gave moments to 13 of 22 that have no magnetic order. Its competing phases and elements may have used one too. Put on one zero, their energies agreed within 0.13 meV per atom in nine of ten, but about one magnetic run in fifty ended in another state."}, "notes": ["The moments are spins alone, and a site's is that within a sphere whose radius is about 0.4 of its atom's shortest bond.", "A label such as Fe1 counts that element's sites, in the structure's order.", "The polarisation is averaged over about 0.1 eV.", "Moments that are too large can reverse the polarisation's sign, as they do in iron.", "r²SCAN puts the magnetic metals Cr, Fe and Co too low in energy beside many of their compounds, so one that has been made can seem unstable, most of all where that element is among its competing phases.", "In our tests r²SCAN made most magnetic metals' net moments too large, a few by over half. A weak moment can be several times too large, and even a large one may not be real."], "caution": "Some of these results are doubtful; see the notes after them.", "values": {"magnetic_order": "ferrimagnetic", "kind_of_order_is_decided_in_this_method": false, "net_moment_μB_per_formula_unit": 0.6, "magnetisation_T": 0.078, "site_moments_μB": {"Fe1": 0.93, "Fe2": -1.1, "Fe3": 0.98, "Co": -0.16}, "spin_polarisation_at_fermi_level_percent": 12, "list_of_orders": [{"order": "the ground state's order (spins opposed in all of the Fe1–Fe2 pairs at 2.61 Å, all of the Fe2–Fe3 pairs at 2.76 Å, all at 3.74 Å and none of the Fe1–Fe3 pairs at 4.10 Å)", "energy_meV_per_magnetic_atom": 0}, {"order": "spins opposed in half of the Fe1–Fe2 pairs at 2.61 Å, all of the Fe2–Fe3 pairs at 2.76 Å, all at 3.74 Å and all of the Fe1–Fe3 pairs at 4.10 Å", "energy_meV_per_magnetic_atom": 4.3}, {"order": "spins opposed in half of the Fe1–Fe2 pairs at 2.61 Å, all of the Fe2–Fe3 pairs at 2.76 Å, all at 3.74 Å and none of the Fe1–Fe3 pairs at 4.10 Å", "energy_meV_per_magnetic_atom": 5.8}]}, "structure": {"cell": {"a": 5.094, "b": 3.122, "c": 5.672, "beta": 90.28}, "sites": [["Fe", "1a", 0, 0, 0], ["Fe", "1a", 0.501, 0, 0.1019], ["Fe", "1b", 0.5001, 0.5, 0.5033], ["Co", "1b", -0.0012, 0.5, 0.5971], ["P", "1a", 0.3087, 0, 0.7299], ["P", "1a", 0.8117, 0, 0.3731], ["P", "1b", 0.1942, 0.5, 0.2282], ["P", "1b", 0.692, 0.5, 0.8715]], "relaxed_in": "r²SCAN", "starting_structure": "a calculated one from the Open Quantum Materials Database"}, "ground_state": {"method": "r²SCAN", "program": "dft", "energy_above_hull_meV_per_atom": 2}, "notes_on_the_results": {"notes": ["By their coarse meshes of k-points, the list's energies can be several meV off.", "The magnetic order is undecided, since the lowest states are too close to rank with confidence. One of them has opposed spins and no net moment, and the values are for another. Spins are opposed in all of the Fe1–Fe2 pairs at 2.61 Å and in all of the Fe2–Fe3 pairs at 2.76 Å.", "This is the lowest state found from 30 collinear starts. The list's distances and energies, per Fe, are from rougher runs with fewer k-points, on the structure relaxed from parallel spins. Some spins of a parallel start turned over by themselves, so there is no relaxed parallel state to compare with. The list leaves out further states, from +11.9 up."]}}